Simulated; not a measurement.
{"formula": "Mn2Fe", "space_group": "Cmcm", "property": "plasma frequency and Fermi velocity", "method": {"name": "r²SCAN", "program": "The DFT code and BoltzTraP2 26.3.1", "known_error": "In our tests on 28 metals, its plasma frequencies missed the measured ones by 13% in the median and were mostly too high, most of all in the magnets Fe and FeSn, at 1.7 and 2.6 times the measured."}, "notes": ["BoltzTraP2 interpolated the bands from 1065 irreducible k-points. The sums over the Fermi surface are at 300 K, without spin–orbit coupling. The plasma frequency is Drude's, unscreened. All electrons are taken to have one mean free path λ, which isn't calculated. Correlations that make electrons heavier are left out.", "These are the figures of the magnetic order that is given, and can change much with that order.", "The remaining notes are on the crystal's structure and ground state.", "r²SCAN puts the magnetic metals Cr, Fe and Co too low in energy beside many of their compounds, so one that has been made can seem unstable, most of all where that element is among its competing phases.", "r²SCAN can give a metal moments that are too large, or that the real one lacks, and can choose the wrong order.", "r²SCAN's large moments on Mn made several metals' volumes over 5% too large in our tests."], "caution": "The crystal's structure or ground state is in some doubt; see the notes after the results.", "values": {"plasma_frequency_eV": 3.3, "rms_fermi_velocity_1e5_m_per_s": 2.95, "resistivity_times_mean_free_path_1e-16_ohm_m2": 14.8, "lowest_plasma_frequency_eV": 2.98, "highest_plasma_frequency_eV": 3.53, "resistivity_times_mean_free_path_along_best_axis_1e-16_ohm_m2": 12.8, "resistivity_times_mean_free_path_along_worst_axis_1e-16_ohm_m2": 18.6, "spin_polarisation_of_current_percent": 19}, "structure": {"cell": {"a": 2.682, "b": 13.938, "c": 4.349}, "sites": [["Mn", "4c", 0, 0.0603, 0.25], ["Mn", "4c", 0, 0.388, 0.25], ["Fe", "4c", 0, 0.7309, 0.25]], "relaxed_in": "r²SCAN", "starting_structure": "a calculated one from the Alexandria database"}, "ground_state": {"method": "r²SCAN", "program": "dft", "energy_above_hull_meV_per_atom": 100, "magnetic_order": "ferrimagnetic"}, "notes_on_the_results": {"notes": ["The plasma frequency is 3.53 eV along a, 3.37 along c and 2.98 along b, with a root mean square of 3.30.", "The resistivity times λ is 12.8 × 10⁻¹⁶ Ω m² along a, 14.2 along c and 18.6 along b, with a harmonic mean of 14.8.", "The mean plasma frequency is 2.55 eV for the majority spin and 2.10 eV for the minority spin, which add in squares. In these sums the two spins have 0.25 and 0.40 states per eV and atom, with root-mean-square velocities of 3.69 and 2.39 × 10⁵ m/s. With one relaxation time, the current's spin polarisation is 19%, in favour of the majority spin.", "The remaining notes are on the crystal's structure and ground state.", "Another structure of this formula, one from Alexandria in space group I4/mmm, lies 50 meV per atom below the crystal."]}, "run_times": {"this_property": ["r²SCAN single point with band energies, 6 runs (6 atoms, 1,120 k-points, spin-polarised): from 12 s (bands at 533 k-points) to 18 s (bands at 320 k-points) on 16 vCPUs (AMD EPYC), summing to 97 s.", "BoltzTraP2, band interpolation and Boltzmann transport, 3 runs (6 atoms): from 6 s (11 bands, 170 irreducible k-points) to 10 s (13 bands, 1,065 irreducible k-points) on 4 vCPUs (Intel Xeon), summing to 22 s.", "Together these used 27 vCPU-minutes."]}}